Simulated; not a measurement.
{"material": "amorphous W₄₅B₃₂Ta₂₃", "nominal_atomic_percent": {"B": 32.0, "Ta": 23.0, "W": 45.0}, "how_its_cells_were_made": "The learned potential PET-MAD-S 1.6 cooled 6 melts of about 100 atoms (starting temperature 4500 K) at 120 K/ps, with its pressure corrected to DFT's, to 45% of their starting temperature, and then to 300 K in a few ps. VASP, in r²SCAN at one k-point, without spin, then relaxed each glass's atoms and volume at 0 K. So fast a quench leaves more disorder than a real glass has, and the composition may really crystallise or unmix.", "cell": "Number 4 of 6. One cell's values scatter about the glass's.", "atoms_in_the_cell": {"B": 33, "Ta": 23, "W": 46}, "structure": {"method": "A learned potential's quench, relaxed in r²SCAN by VASP.", "cubic_cell_side_angstrom": 11.097, "positions_angstrom": {"B": [[5.4, 9.88, 1.12], [4.86, 0.63, 9.67], [8.57, 10.52, 8.64], [1.56, 7.62, 8.44], [5.99, 4.65, 10.59], [7.11, 10.34, 7.64], [4.0, 8.67, 6.18], [10.13, 7.57, 9.83], [5.01, 2.33, 5.16], [9.17, 3.39, 0.17], [8.67, 4.46, 1.53], [2.76, 6.68, 1.07], [3.76, 9.74, 1.92], [1.76, 2.69, 5.08], [3.43, 3.29, 8.23], [8.52, 5.15, 5.11], [2.23, 4.98, 1.0], [10.37, 1.91, 7.03], [6.13, 7.18, 7.89], [2.77, 7.79, 10.72], [0.01, 2.63, 5.49], [4.23, 5.86, 1.92], [8.2, 8.36, 4.49], [4.57, 10.18, 5.52], [6.38, 1.34, 10.23], [0.67, 4.57, 8.34], [1.19, 0.17, 10.61], [9.05, 9.44, 1.82], [3.0, 5.82, 4.89], [0.35, 9.05, 5.51], [2.0, 2.8, 1.5], [1.25, 6.31, 1.77], [6.58, 8.61, 3.87]], "Ta": [[2.09, 4.51, 3.29], [7.52, 3.61, 9.12], [10.24, 3.34, 9.25], [2.48, 9.91, 4.26], [0.56, 1.79, 3.15], [5.23, 4.93, 8.27], [10.33, 4.26, 3.93], [10.69, 9.81, 3.5], [7.18, 8.22, 1.72], [4.64, 0.92, 0.98], [4.37, 7.58, 3.66], [7.37, 0.01, 1.22], [5.36, 1.97, 7.7], [2.05, 3.58, 10.2], [10.8, 0.4, 8.8], [9.0, 1.72, 4.9], [0.85, 9.1, 10.25], [4.07, 7.87, 8.68], [1.01, 6.23, 10.4], [2.64, 1.02, 9.03], [2.01, 7.54, 6.21], [9.03, 10.04, 6.12], [0.61, 0.34, 5.91]], "W": [[3.31, 0.95, 5.93], [8.69, 1.23, 10.34], [7.68, 5.88, 7.11], [6.29, 9.99, 10.06], [6.23, 1.85, 3.3], [3.92, 5.67, 10.61], [1.84, 8.55, 1.67], [7.6, 4.01, 3.42], [5.36, 10.38, 3.41], [1.37, 2.76, 7.39], [9.83, 7.06, 5.53], [2.54, 5.5, 7.99], [10.62, 6.36, 7.99], [0.75, 7.09, 3.81], [4.76, 10.39, 7.81], [8.28, 1.47, 7.56], [2.03, 0.17, 1.52], [4.75, 2.87, 10.07], [6.32, 8.75, 6.1], [8.93, 5.89, 10.8], [2.15, 9.79, 7.57], [10.42, 7.7, 1.12], [11.02, 4.44, 1.31], [6.39, 0.52, 5.73], [10.42, 10.86, 0.94], [0.98, 4.94, 5.89], [6.44, 5.59, 1.5], [4.79, 6.42, 6.11], [3.37, 2.0, 3.46], [7.99, 10.47, 3.68], [6.91, 6.49, 4.45], [4.15, 3.65, 1.35], [8.21, 8.19, 8.24], [9.65, 4.03, 6.69], [6.93, 2.92, 0.79], [0.23, 2.04, 0.21], [8.9, 9.26, 10.56], [4.66, 7.86, 0.76], [3.49, 10.0, 10.58], [9.15, 2.13, 2.12], [10.75, 8.97, 7.85], [4.9, 4.61, 3.8], [9.05, 6.33, 2.85], [6.77, 3.63, 5.92], [6.57, 6.84, 10.07], [3.59, 3.8, 6.01]]}}, "density": {"method": "The volume that VASP's r²SCAN gave after the learned potential's quench.", "known_error": "Against 31 measured amorphous metals it was 3% high on average, and its root-mean-square error in a change was 9%.", "g_per_cm3": 15.8}, "resistivity": {"method": "Calculated by the Kubo–Greenwood formula, in r²SCAN without spin, by our plane-wave PAW DFT code, at 500 eV on a shifted 3×3×3 mesh. The formula's delta function is broadened to a half-width of 0.1 eV at 1/e of its height. The conductivity is averaged over the axes. The structure is VASP's relaxed one, with no thermal motion, so the temperature enters only by the Fermi function. Spin–orbit coupling, localisation beyond the cell, and a real sample's impurities, voids and surfaces are left out.", "known_error": "It narrowly missed our bar on 93 measured amorphous metals with under 40% of Mn, Fe and Co. It was about 10% low on average, and the root-mean-square error of the logarithm was 26% (32% among films), against 53% for one constant. By a split made afterwards, the 71 that are based on transition metals give 21% against 28%, with 83% of clearly different pairs in the right order, where our bar is 85%. All ten that measure over 300 µΩ cm came out at 0.4 to 0.7 of that. Only one of the 93 held nitrogen, and none was a boride or phosphide of an early transition metal.", "cautions": ["Some of these results are doubtful; see the notes after them."], "at_300_k_microohm_cm": 181.0, "at_other_broadenings_microohm_cm": {"0.05 eV": 191.0, "0.2 eV": 176.0, "0.4 eV": 169.0}, "notes_on_the_results": {"cautions": ["In this cell, the program found no broadening at which the conductivity is level at 300 K.", "Among the checked alloys that were calculated at 100 to 200 µΩ cm, one constant did as well as this method (22%), so a small difference from another such alloy may not be real."]}}, "density_of_states": {"method": "Our sums over the same levels, in r²SCAN without spin, by our plane-wave PAW DFT code, each broadened by exp(−x²/s²) with s = 0.15 eV, and counting both spins.", "known_error": "It wasn't checked against measurements. A measured Sommerfeld coefficient is larger than the bare one, by the electrons' coupling to vibrations and spins.", "at_the_fermi_level_per_ev_and_atom": 0.43}, "run_times": ["r²SCAN ground state and Kubo–Greenwood sums in our DFT code (102 atoms): 167 s on 16 vCPUs (AMD EPYC)."]}